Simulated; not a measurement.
{"formula": "Fe2NbSn", "space_group": "Fm-3m", "property": "magnetocrystalline anisotropy and orbital moments", "method": {"name": "r²SCAN with spin–orbit coupling, in the projected form, by second variation, summed by tetrahedra", "program": "dft", "known_error": "On 20 ferromagnetic metals in our tests, given their measured structures and orders, it had the measured easy direction for 16 and the anisotropy constant within a factor of two for 10, but another order can reverse its sign. r²SCAN has no unique form for spins that can tilt. On 60 random magnets with small cells, in the DFT code but with smearing, older PAW data and coarser k-meshes, the spin–orbit part in its multicollinear form, which we trust less, differed from the projected form's by a median of 21%, and had the other sign for 6. In the projected form, second variation came within 10% of self-consistent runs for 56 of the 58 of those that had both."}, "notes": ["The anisotropy is for 0 K, and includes the dipolar energy. We haven't tested the orbital moments against measurements.", "The remaining notes are on the crystal's structure and ground state.", "r²SCAN puts the magnetic metals Cr, Fe and Co too low in energy beside many of their compounds, so one that has been made can seem unstable, most of all where that element is among its competing phases.", "r²SCAN can give a metal moments that are too large, or that the real one lacks, and can choose the wrong order."], "caution": "Some of these results are doubtful; see the notes after them.", "structure": {"cell": {"a": 6.205}, "sites": [["Fe", "8c", 0.25, 0.25, 0.25], ["Nb", "4a", 0, 0, 0], ["Sn", "4b", 0.5, 0.5, 0.5]], "relaxed_in": "r²SCAN", "starting_structure": "a calculated one from the Alexandria database"}, "values": {"anisotropy_constant_MJ_per_m3": -0.12, "anisotropy_energy_meV_per_magnetic_atom": -0.022, "easy_plane_at_right_angles_to": "c", "direction_is_clear_of_the_k_point_error": true, "orbital_moments_μB": {"spins along c": {"Fe": 0.054}, "spins along a": {"Fe": 0.057}}}, "ground_state": {"method": "r²SCAN", "program": "dft", "energy_above_hull_meV_per_atom": 66, "magnetic_order": "antiferromagnetic"}, "notes_on_the_results": {"notes": ["In the calculated order, spins are opposed in 1/3 of the Fe–Fe pairs at 3.10 Å and in 2/3 at 4.39 Å. The real crystal's pattern can be another.", "Spin–orbit coupling is added to the collinear state by second variation. In r²SCAN the spin moments within atomic spheres are Fe ±2.14 μB.", "The spins lie in the plane at right angles to c. Along c they cost 0.0223 meV per magnetic atom more, so K = −0.120 MJ/m³, to within about 0.043 from the k-points and how they are summed. The order has less symmetry than the crystal, and this is for the domain whose spins are reversed by the shortest step along [011] and kept by that along [110].", "In meV per magnetic atom, the energy along a less that along c is made of +0.018 from spin–orbit coupling in second variation with smearing, +0.007 from removing the smearing and −0.047 from the dipolar fields between the atoms (without a sample's shape). Half the change in each element's spin–orbit energy is Fe −0.055, Nb +0.017, Sn +0.050. That splits what two elements cause together equally between them, and would add up to the first part if second order were exact.", "Orbital moments are means over a site's atoms, projected on orthogonalised (Löwdin) atomic orbitals, in second variation, and positive where parallel to the atom's spin.", "The elements' parts nearly cancel, so second variation may be far off a self-consistent result.", "The dipolar part is summed over the spin density of the run without spin–orbit coupling. It leaves out each atom's field on itself, taking an atom to be all the points that lie nearest to it. With touching spheres as the atoms, it would be −0.045 meV per magnetic atom, in place of −0.047.", "In its projected form, r²SCAN sees the spin density only along the direction that is being tested, so a tilt of the spins away from that direction has no exchange field.", "The finest k-mesh has 3,456 points. The directions' energies are summed on it by tetrahedra, which have no smearing but converge more slowly with the k-mesh. The density, the spin and orbital moments and the elements' shares have a Gaussian smearing of 0.1 eV. The PAW data and the cutoff, of 561 eV, are the defaults of the DFT code.", "The remaining notes are on the crystal's structure and ground state.", "In its magnetic order, a distortion strains the crystal by up to 1.7%, which is averaged out in the structure that is given."]}, "run_times": {"this_property": ["r²SCAN single point (8 atoms, 432 k-points, spin-polarised): 28 s on 4 vCPUs (Intel Xeon).", "NumPy and SciPy, dipolar sum over the spin density: 4 s on 4 vCPUs (Intel Xeon).", "r²SCAN single point with force-theorem magnetic anisotropy, continued from the converged state (8 atoms, 432 k-points, 3,456-point k-mesh for the non-self-consistent bands, spin-polarised): 3.9 min on 4 vCPUs (Intel Xeon).", "Together these used 18 vCPU-minutes."]}}